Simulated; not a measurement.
{"formula": "BaAgSeF", "space_group": "P4/nmm", "property": "core-level shift in X-ray photoemission", "of": {"line": "Ag 3d", "reference": "silver, in space group 225"}, "method": {"name": "r²SCAN without spin–orbit coupling, with a core electron taken out of one atom in a supercell of 64 atoms, and the valence electrons relaxed (ΔSCF). Our own script subtracts the reference crystal's result", "program": "VASP 6.6.1, with our DFT code and pydefect 0.10.1 for a charged supercell's images", "known_error": "Our only tests on halides were five lines of Cl, Br and I, whose shifts lay from 0.3 eV below rough measured ones to 1.7 above them, and in oxides with a gap most shifts were about 1 eV too high."}, "notes": ["The hole leaves the supercell charged. The screening part includes a correction of +0.36 eV for its periodic images, with the electrons' permittivity of 4.3 to 5.5 that our DFT code gives in r²SCAN.", "Counted from the valence band's top, as the known error's measurements of such crystals are too, a shift tells as much of that top as of the atom's charge. Counted from the Fermi level, as most spectra are, the line would lie higher by up to that top's real distance from the conduction band. The top is r²SCAN's, whose error differs between kinds of state, so a small shift between two crystals with unlike tops may be the functional's.", "A positive shift is a higher binding energy than the reference's. The initial-state part is from the level's depth in the ground state, and the screening part is positive where the hole is screened less well than in the reference. Satellites, vibrations and surfaces are left out.", "The level's depth is from the crystal's own cell, and the screening part from two runs of the supercell with the same settings, with the hole and without. There the hole's atom is a species of its own, and the others may have softer PAW files.", "The reference was calculated at its measured structure.", "The remaining notes are on the crystal's structure and ground state.", "r²SCAN puts Cu's and Ag's filled d levels too high, so such a compound's gap is typically 0.6 to 1.1 eV too narrow, and can close."], "structure": {"origin_choice": 2, "cell": {"a": 4.354, "c": 9.489}, "sites": [["Ag", "2a", 0.75, 0.25, 0], ["Ba", "2c", 0.25, 0.25, 0.3411], ["Se", "2c", 0.25, 0.25, 0.8185], ["F", "2b", 0.75, 0.25, 0.5]], "relaxed_in": "r²SCAN", "starting_structure": "a calculated one from the Materials Project"}, "values": {"binding_energy_from_the_valence_band_top_eV": 367.81, "binding_energy_shift_eV": -0.49, "initial_state_part_eV": -1.47, "screening_part_eV": 0.98, "counted_from": "the valence band's top", "reference_counted_from": "the Fermi level"}, "ground_state": {"method": "r²SCAN", "program": "our DFT code", "energy_above_hull_meV_per_atom": 0, "magnetic_order": "none"}, "run_times": {"this_property": ["Our DFT code, r²SCAN DFPT permittivity and Born charges with their ground state (8 atoms, 100 k-points, further k-points of its own for the field's response): 16 s on 16 vCPUs (AMD EPYC).", "pydefect, image-charge correction: 1 s on 4 vCPUs (Intel Xeon).", "Its runs, timed or not, include those on its reference."]}}